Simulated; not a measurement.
{"formula": "Rb3Ac2PaS6", "space_group": "C2/m", "property": "relaxed structure and formation energy", "method": {"name": "r²SCAN+rVV10", "program": "dft", "known_error": "On compounds of Pa to Cm in our tests, with or without rVV10, it missed over 50 measured formation enthalpies by 0.07 to 0.08 eV per atom and 147 volumes by 2.2% on average."}, "notes": ["A learned potential took the relaxation's first steps, and DFT finished it. No distortion of lower symmetry was looked for, except any that an order of spins or orbitals brings, so the crystal may be unstable against one.", "The values with spin–orbit coupling rest on a further run, with no atom moved and the spins started along c. All the others leave it out. With Pa to Cm we haven't tested the coupling's effect on the formation energy against measurement, and it can differ much between functionals and between programs.", "The hull is built from a list of measured and predicted phases of these elements, in the same method. Most of those were relaxed by a learned potential and then loosely by DFT, which in a few left the potential's cell as it was.", "In our tests the cohesive energies of Th to Cm missed by up to 1 eV per atom.", "The states at the Fermi level are averaged over about 0.1 eV.", "A label such as Rb1 counts that element's sites, in the structure's order.", "The formation energy is relative to bcc Rb, fcc Ac, tetragonal Pa and orthorhombic S₈.", "Our list of phases has no other structure of this formula, so none was compared.", "Few compounds of Pa have been made, so a missing competing phase is likelier than usual.", "A partly filled 5f shell has several states in r²SCAN, and a calculation can end in one that is up to 0.1 eV per atom above the lowest, with another gap and another ranking of the magnetic orders.", "The moments on protactinium are the spins alone, without the orbital moment, which opposes the spin and is usually as large or larger. The real moments on protactinium, and their order, may be quite different, or they may vanish.", "Actinium and protactinium have no stable isotopes, so this crystal is radioactive.", "r²SCAN puts the filled 5f levels of protactinium too high and the empty ones too low, which can close a gap.", "r²SCAN+rVV10 can give a metal moments that are too large, or that the real one lacks, and can choose the wrong order."], "structure": {"cell": {"a": 7.489, "b": 12.965, "c": 8.02, "beta": 108.17}, "sites": [["Rb", "2a", 0, 0, 0], ["Rb", "4g", 0, 0.3304, 0], ["Ac", "4h", 0, 0.166, 0.5], ["Pa", "2d", 0, 0.5, 0.5], ["S", "4i", 0.2549, 0, 0.7052], ["S", "8j", 0.225, 0.3426, 0.7043]], "relaxed_in": "r²SCAN+rVV10", "before_relaxation": {"source": "a calculated one from the Alexandria database", "space_group": "C2/m", "cell": {"a": 7.512, "b": 13.006, "c": 8.134, "beta": 107.99}, "sites": [["Rb", "2a", 0, 0, 0], ["Rb", "4g", 0, 0.3314, 0], ["Ac", "4h", 0, 0.1666, 0.5], ["Pa", "2d", 0, 0.5, 0.5], ["S", "4i", 0.2555, 0, 0.7005], ["S", "8j", 0.223, 0.3441, 0.7007]]}}, "values": {"formation_energy_eV_per_atom": -1.996, "energy_above_hull_meV_per_atom": 48, "cohesive_energy_eV_per_atom": 4.95, "band_gap_eV": 0.0, "states_at_fermi_level_per_eV_per_atom": 0.55, "unenhanced_sommerfeld_coefficient_mJ_per_K2_per_mol_of_atoms": 1.28, "density_g_per_cm3": 5.09, "volume_Å3_per_atom": 30.83, "magnetic_order": "antiferromagnetic", "kind_of_order_is_decided_in_this_method": true, "net_moment_μB_per_formula_unit": 0.0, "formation_energy_with_spin_orbit_eV_per_atom": -1.992, "band_gap_with_spin_orbit_eV": 0.0, "states_at_fermi_level_with_spin_orbit_per_eV_per_atom": 0.59, "dimensions_of_bonding": 3, "is_polar": false, "nearest_neighbours_Å": {"Pa–S": 2.82, "Ac–S": 3.0, "Rb–S": 3.31}, "neighbours": {"Rb1": "6 S (4 at 3.31 and 2 at 3.47 Å) [RbS₆ octahedron, angles 76 to 104°]", "Rb2": "6 S (2 at 3.31, 2 at 3.33 and 2 at 3.44 Å) [RbS₆ octahedron, angles 76 to 101°]", "Ac": "6 S (2 at 3.00 and 4 at 3.01 Å) [AcS₆ octahedron, angles 81 to 96°]", "Pa": "6 S at 2.82 Å [PaS₆ octahedron]", "S1": "1 Pa at 2.82 Å, 2 Ac at 3.00 Å and 3 Rb (2 at 3.33 and 1 at 3.47 Å)", "S2": "1 Pa at 2.82 Å, 2 Ac at 3.01 Å and 3 Rb (2 at 3.31 and 1 at 3.44 Å)"}, "lowest_mixture_of_other_formulas": [{"formula": "RbAcS2", "space_group": "R-3m", "share_of_atoms": 0.667, "formation_energy_eV_per_atom": -2.184, "structure_is_by_analogy": true}, {"formula": "Rb2PaS3", "space_group": "C2/m", "share_of_atoms": 0.25, "formation_energy_eV_per_atom": -1.767, "structure_is_from": "Alexandria"}, {"formula": "PaS", "space_group": "Fm-3m", "share_of_atoms": 0.083, "formation_energy_eV_per_atom": -1.753, "structure_is_by_analogy": true}], "energy_above_that_mixture_meV_per_atom": 48}, "notes_on_the_results": {"notes": ["Through its 6 S, Ac shares edges with 3 Ac and 3 Pa. Through its 6 S, Pa shares edges with 6 Ac. That count leaves out Rb."]}, "run_times": {"relaxation_and_ground_state": ["The learned potential PET-MAD, first guess at the structure, which DFT may not use (12 atoms): 10 s on 4 vCPUs (Intel Xeon).", "r²SCAN+rVV10 single point (12 atoms, 3×3×3 k-mesh, spin-polarised): 3.6 min on 4 vCPUs (Intel Xeon).", "r²SCAN+rVV10 single point, 14 runs: from 14 s (12 atoms, 100 k-points, light settings) to 23 min (24 atoms, 64 k-points, spin-polarised, light settings) on 16 vCPUs, summing to 63 min.", "r²SCAN+rVV10 single point, 4 runs (24 atoms, 140 k-points, spin-polarised): 13 to 56 min each on 32 vCPUs (Intel Xeon), summing to 2.2 h.", "r²SCAN+rVV10 relaxation, 3 runs (spin-polarised): from 2.9 min (12 atoms, 108 k-points, 6 steps) to 11 min (24 atoms, 60 k-points, 4 steps) on 16 vCPUs (Intel Xeon), summing to 25 min.", "r²SCAN+rVV10 relaxation, 2 runs (24 atoms, 60 k-points, spin-polarised, 4 steps): 20 to 32 min each on 32 vCPUs (Intel Xeon).", "r²SCAN+rVV10 single point, with its SCF unconverged, 3 runs (spin-polarised): from 2.9 min (12 atoms, 96 k-points, light settings) to 32 min (24 atoms, 140 k-points) on 16 vCPUs (Intel Xeon), summing to 55 min.", "r²SCAN+rVV10 relaxation, with its SCF unconverged (24 atoms, 60 k-points, spin-polarised): 6.2 min on 16 vCPUs (AMD EPYC).", "r²SCAN+rVV10 single point with band energies (24 atoms, 140 k-points, bands at 214 k-points, spin-polarised): 13 min on 16 vCPUs (Intel Xeon).", "r²SCAN+rVV10 single point with density of states (24 atoms, 32 k-points, 256-point k-mesh for the density of states, spin-polarised): 15 min on 16 vCPUs (Intel Xeon).", "r²SCAN+rVV10+SOC single point with density of states (24 atoms, 32 k-points, 256-point k-mesh for the density of states): 50 min on 16 vCPUs (Intel Xeon).", "Together these used 160 vCPU-hours."]}}